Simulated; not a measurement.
{"material": "amorphous Ca₀.₈Sc₀.₂O₁.₁ on GaN", "family": "amorphous insulators on GaN and silicon carbide", "design": {"channel": "GaN", "host": "Ca", "guest": "Sc", "share": 0.2, "nitrogen": 0}, "what": "one periodic stack of amorphous Ca₀.₈Sc₀.₂O₁.₁ and GaN(0001), with two interfaces", "formula": "Ca48Ga120Sc12H18N120O75", "method": "Quenched from the melt with the learned potential PET-MAD, and partly relaxed in r²SCAN with the channel's inner planes held. The barriers use this stack's line-up, HSE06 edges for the channel, and dielectric-dependent PBE0 edges for the vibrating glass. The channel is two mirrored halves, whose backs are capped with hydrogen and face each other across a gap.", "check_against_measurements": {"summary": "Barriers for holes were compared with 18 photoemission values from three groups, mostly of simple oxides on GaN. A change of insulator within one group's values was 0.63 eV off, against 1.03 eV for predicting no change, but among the metal oxides alone it was hardly better than predicting no change. Barriers for electrons failed the same check (1.6 eV off, no better than no change), and oxynitrides, the interface's own dipole and the other properties are unchecked.", "properties": {"barrier for holes": {"bar": "missed, with an error in a change of 0.63 eV, where 0.5 was allowed and predicting no change gives 1.03", "least_change_taken_as_resolved": "0.65 eV"}}, "failed": {"barrier for electrons": "an error in a change of 1.63 eV, against a bar of 0.50 and 1.60 for predicting no change"}}, "known_limit": "Against 12 measured cases on GaN and SiC, ten of this method's conduction edges were within about 0.8 eV, as often high as low. MgO's was about 3 eV too low, and that of an oxide of Al and Ti 1.5 eV too high. So a change in the barrier for electrons between insulators was no better than predicting none.", "caveats": ["By our own rule, a cell is partly crystallised if its cations' strongest Bragg peak is over half a perfect crystal's. Glassy ones have 0.15 to 0.4 of it, and some lie between.", "The hybrid's gaps of these glasses can miss those of real films by about 2 eV either way. Silica's is 9.9 eV against a measured 8.9 (Afanas'ev and Stesmans, 2000), and MgO's barriers on GaN are 2.3 eV for holes and 0.1 for electrons, against a measured 1.2 and 2.8 (Supardan and colleagues, 2019)."], "quench_ps": 13.8, "partly_crystallised": false, "strongest_bragg_peak_of_the_cations": 0.252, "barriers_ev": {"electrons": 1.411, "holes": 0.532}, "r2scan_gap_at_one_k_point_ev": 1.68, "largest_force_left_ev_angstrom": 0.088, "structure_from_learned_potential": {"lattice_angstrom": [[9.567, 5.524, 0.0], [-9.567, 5.524, 0.0], [0.0, 0.0, 55.115]], "sites_fractional": [["Ga", 0.0023, 0.4997, 0.5025], ["Ga", 0.1756, 0.8376, 0.5103], ["Ga", 0.0032, 0.9979, 0.5094], ["Ga", 0.1712, 0.3314, 0.509], ["Ga", 0.3342, 0.6579, 0.5106], ["Ga", 0.3362, 0.1714, 0.5097], ["Ga", 0.5096, 0.5029, 0.5102], ["Ga", 0.6677, 0.8329, 0.501], ["Ga", 0.5052, 1.0, 0.5101], ["Ga", 0.6678, 0.3285, 0.5111], ["Ga", 0.8421, 0.6691, 0.5094], ["Ga", 0.837, 0.1685, 0.5096], ["N", 0.1721, 0.6662, 0.4977], ["N", 0.3417, 0.0051, 0.498], ["N", 0.1669, 0.164, 0.4969], ["N", 0.3396, 0.4979, 0.4975], ["N", 0.4973, 0.8296, 0.4975], ["N", 0.5062, 0.3351, 0.498], ["N", 0.6747, 0.6689, 0.4966], ["N", 0.8364, 0.0013, 0.4972], ["N", 0.6692, 0.165, 0.4975], ["N", 0.833, 0.497, 0.4976], ["N", 0.0077, 0.8343, 0.4973], ["N", 0.0041, 0.3333, 0.4968], ["Ga", 0.1692, 0.6689, 0.4616], ["Ga", 0.3345, 0.0015, 0.4626], ["Ga", 0.1673, 0.1663, 0.462], ["Ga", 0.3343, 0.4996, 0.4624], ["Ga", 0.4971, 0.8332, 0.4613], ["Ga", 0.5005, 0.333, 0.4626], ["Ga", 0.6671, 0.6641, 0.4611], ["Ga", 0.8364, 0.0026, 0.4612], ["Ga", 0.6665, 0.1667, 0.4624], ["Ga", 0.8309, 0.4989, 0.4616], ["Ga", 0.0014, 0.8338, 0.4622], ["Ga", 0.0008, 0.3318, 0.4612], ["N", 0.0, 0.5, 0.4503], ["N", 0.1667, 0.8333, 0.4503], ["N", 0.0, 0.0, 0.4503], ["N", 0.1667, 0.3333, 0.4503], ["N", 0.3333, 0.6667, 0.4503], ["N", 0.3333, 0.1667, 0.4503], ["N", 0.5, 0.5, 0.4503], ["N", 0.6667, 0.8333, 0.4503], ["N", 0.5, 0.0, 0.4503], ["N", 0.6667, 0.3333, 0.4503], ["N", 0.8333, 0.6667, 0.4503], ["N", 0.8333, 0.1667, 0.4503], ["Ga", 0.0, 0.5, 0.4148], ["Ga", 0.1667, 0.8333, 0.4148], ["Ga", 0.0, 0.0, 0.4148], ["Ga", 0.1667, 0.3333, 0.4148], ["Ga", 0.3333, 0.6667, 0.4148], ["Ga", 0.3333, 0.1667, 0.4148], ["Ga", 0.5, 0.5, 0.4148], ["Ga", 0.6667, 0.8333, 0.4148], ["Ga", 0.5, 0.0, 0.4148], ["Ga", 0.6667, 0.3333, 0.4148], ["Ga", 0.8333, 0.6667, 0.4148], ["Ga", 0.8333, 0.1667, 0.4148], ["N", 0.1667, 0.6667, 0.4032], ["N", 0.3333, 1.0, 0.4032], ["N", 0.1667, 0.1667, 0.4032], ["N", 0.3333, 0.5, 0.4032], ["N", 0.5, 0.8333, 0.4032], ["N", 0.5, 0.3333, 0.4032], ["N", 0.6667, 0.6667, 0.4032], ["N", 0.8333, 1.0, 0.4032], ["N", 0.6667, 0.1667, 0.4032], ["N", 0.8333, 0.5, 0.4032], ["N", 0.0, 0.8333, 0.4032], ["N", 1.0, 0.3333, 0.4032], ["Ga", 0.1667, 0.6667, 0.3677], ["Ga", 0.3333, 1.0, 0.3677], ["Ga", 0.1667, 0.1667, 0.3677], ["Ga", 0.3333, 0.5, 0.3677], ["Ga", 0.5, 0.8333, 0.3677], ["Ga", 0.5, 0.3333, 0.3677], ["Ga", 0.6667, 0.6667, 0.3677], ["Ga", 0.8333, 1.0, 0.3677], ["Ga", 0.6667, 0.1667, 0.3677], ["Ga", 0.8333, 0.5, 0.3677], ["Ga", 0.0, 0.8333, 0.3677], ["Ga", 1.0, 0.3333, 0.3677], ["N", 0.0, 0.5, 0.3561], ["N", 0.1667, 0.8333, 0.3561], ["N", 0.0, 0.0, 0.3561], ["N", 0.1667, 0.3333, 0.3561], ["N", 0.3333, 0.6667, 0.3561], ["N", 0.3333, 0.1667, 0.3561], ["N", 0.5, 0.5, 0.3561], ["N", 0.6667, 0.8333, 0.3561], ["N", 0.5, 0.0, 0.3561], ["N", 0.6667, 0.3333, 0.3561], ["N", 0.8333, 0.6667, 0.3561], ["N", 0.8333, 0.1667, 0.3561], ["Ga", 0.0, 0.5, 0.3206], ["Ga", 0.1667, 0.8333, 0.3206], ["Ga", 0.0, 0.0, 0.3206], ["Ga", 0.1667, 0.3333, 0.3206], ["Ga", 0.3333, 0.6667, 0.3206], ["Ga", 0.3333, 0.1667, 0.3206], ["Ga", 0.5, 0.5, 0.3206], ["Ga", 0.6667, 0.8333, 0.3206], ["Ga", 0.5, 0.0, 0.3206], ["Ga", 0.6667, 0.3333, 0.3206], ["Ga", 0.8333, 0.6667, 0.3206], ["Ga", 0.8333, 0.1667, 0.3206], ["N", 0.1667, 0.6667, 0.309], ["N", 0.3333, 1.0, 0.309], ["N", 0.1667, 0.1667, 0.309], ["N", 0.3333, 0.5, 0.309], ["N", 0.5, 0.8333, 0.309], ["N", 0.5, 0.3333, 0.309], ["N", 0.6667, 0.6667, 0.309], ["N", 0.8333, 1.0, 0.309], ["N", 0.6667, 0.1667, 0.309], ["N", 0.8333, 0.5, 0.309], ["N", 0.0, 0.8333, 0.309], ["N", 1.0, 0.3333, 0.309], ["H", 0.3333, 1.0, 0.2905], ["H", 0.1667, 0.1667, 0.2905], ["H", 0.3333, 0.5, 0.2905], ["H", 0.5, 0.8333, 0.2905], ["H", 0.6667, 0.6667, 0.2905], ["H", 0.6667, 0.1667, 0.2905], ["H", 0.8333, 0.5, 0.2905], ["H", 0.0, 0.8333, 0.2905], ["H", 1.0, 0.3333, 0.2905], ["Ga", 0.0091, 0.5041, 0.9988], ["Ga", 0.1668, 0.8389, 0.0058], ["Ga", 0.9964, 0.0143, 0.001], ["Ga", 0.1627, 0.3168, 0.9984], ["Ga", 0.3379, 0.6642, 0.9983], ["Ga", 0.3386, 0.1845, 0.0016], ["Ga", 0.4799, 0.4789, 0.0007], ["Ga", 0.6671, 0.8328, 0.999], ["Ga", 0.4999, 0.9949, 0.9973], ["Ga", 0.6693, 0.3304, 0.9973], ["Ga", 0.8241, 0.66, 0.9966], ["Ga", 0.8508, 0.1656, 0.0018], ["N", 0.1737, 0.6743, 0.0114], ["N", 0.3369, 0.0093, 0.0101], ["N", 0.1668, 0.1605, 0.0139], ["N", 0.323, 0.4936, 0.0116], ["N", 0.5001, 0.8317, 0.0113], ["N", 0.511, 0.3337, 0.0132], ["N", 0.6555, 0.6567, 0.0095], ["N", 0.8278, 0.9925, 0.014], ["N", 0.6732, 0.1628, 0.009], ["N", 0.8371, 0.5009, 0.0099], ["N", 0.9944, 0.8365, 0.0088], ["N", 0.0065, 0.3396, 0.0121], ["Ga", 0.1678, 0.6653, 0.0473], ["Ga", 0.3365, 0.0034, 0.0472], ["Ga", 0.1666, 0.1667, 0.0483], ["Ga", 0.3316, 0.4992, 0.0469], ["Ga", 0.5002, 0.8331, 0.0464], ["Ga", 0.5026, 0.3343, 0.0479], ["Ga", 0.6649, 0.6655, 0.046], ["Ga", 0.8319, 0.9988, 0.0484], ["Ga", 0.6675, 0.1665, 0.0458], ["Ga", 0.8335, 0.4997, 0.0458], ["Ga", 0.9967, 0.8334, 0.047], ["Ga", 0.0015, 0.3348, 0.0471], ["N", 0.0, 0.5, 0.0587], ["N", 0.1667, 0.8333, 0.0587], ["N", 0.0, 0.0, 0.0587], ["N", 0.1667, 0.3333, 0.0587], ["N", 0.3333, 0.6667, 0.0587], ["N", 0.3333, 0.1667, 0.0587], ["N", 0.5, 0.5, 0.0587], ["N", 0.6667, 0.8333, 0.0587], ["N", 0.5, 0.0, 0.0587], ["N", 0.6667, 0.3333, 0.0587], ["N", 0.8333, 0.6667, 0.0587], ["N", 0.8333, 0.1667, 0.0587], ["Ga", 0.0, 0.5, 0.0942], ["Ga", 0.1667, 0.8333, 0.0942], ["Ga", 0.0, 0.0, 0.0942], ["Ga", 0.1667, 0.3333, 0.0942], ["Ga", 0.3333, 0.6667, 0.0942], ["Ga", 0.3333, 0.1667, 0.0942], ["Ga", 0.5, 0.5, 0.0942], ["Ga", 0.6667, 0.8333, 0.0942], ["Ga", 0.5, 0.0, 0.0942], ["Ga", 0.6667, 0.3333, 0.0942], ["Ga", 0.8333, 0.6667, 0.0942], ["Ga", 0.8333, 0.1667, 0.0942], ["N", 0.1667, 0.6667, 0.1059], ["N", 0.3333, 1.0, 0.1059], ["N", 0.1667, 0.1667, 0.1059], ["N", 0.3333, 0.5, 0.1059], ["N", 0.5, 0.8333, 0.1059], ["N", 0.5, 0.3333, 0.1059], ["N", 0.6667, 0.6667, 0.1059], ["N", 0.8333, 1.0, 0.1059], ["N", 0.6667, 0.1667, 0.1059], ["N", 0.8333, 0.5, 0.1059], ["N", 0.0, 0.8333, 0.1059], ["N", 1.0, 0.3333, 0.1059], ["Ga", 0.1667, 0.6667, 0.1414], ["Ga", 0.3333, 1.0, 0.1414], ["Ga", 0.1667, 0.1667, 0.1414], ["Ga", 0.3333, 0.5, 0.1414], ["Ga", 0.5, 0.8333, 0.1414], ["Ga", 0.5, 0.3333, 0.1414], ["Ga", 0.6667, 0.6667, 0.1414], ["Ga", 0.8333, 1.0, 0.1414], ["Ga", 0.6667, 0.1667, 0.1414], ["Ga", 0.8333, 0.5, 0.1414], ["Ga", 0.0, 0.8333, 0.1414], ["Ga", 1.0, 0.3333, 0.1414], ["N", 0.0, 0.5, 0.153], ["N", 0.1667, 0.8333, 0.153], ["N", 0.0, 0.0, 0.153], ["N", 0.1667, 0.3333, 0.153], ["N", 0.3333, 0.6667, 0.153], ["N", 0.3333, 0.1667, 0.153], ["N", 0.5, 0.5, 0.153], ["N", 0.6667, 0.8333, 0.153], ["N", 0.5, 0.0, 0.153], ["N", 0.6667, 0.3333, 0.153], ["N", 0.8333, 0.6667, 0.153], ["N", 0.8333, 0.1667, 0.153], ["Ga", 0.0, 0.5, 0.1885], ["Ga", 0.1667, 0.8333, 0.1885], ["Ga", 0.0, 0.0, 0.1885], ["Ga", 0.1667, 0.3333, 0.1885], ["Ga", 0.3333, 0.6667, 0.1885], ["Ga", 0.3333, 0.1667, 0.1885], ["Ga", 0.5, 0.5, 0.1885], ["Ga", 0.6667, 0.8333, 0.1885], ["Ga", 0.5, 0.0, 0.1885], ["Ga", 0.6667, 0.3333, 0.1885], ["Ga", 0.8333, 0.6667, 0.1885], ["Ga", 0.8333, 0.1667, 0.1885], ["N", 0.1667, 0.6667, 0.2001], ["N", 0.3333, 1.0, 0.2001], ["N", 0.1667, 0.1667, 0.2001], ["N", 0.3333, 0.5, 0.2001], ["N", 0.5, 0.8333, 0.2001], ["N", 0.5, 0.3333, 0.2001], ["N", 0.6667, 0.6667, 0.2001], ["N", 0.8333, 1.0, 0.2001], ["N", 0.6667, 0.1667, 0.2001], ["N", 0.8333, 0.5, 0.2001], ["N", 0.0, 0.8333, 0.2001], ["N", 1.0, 0.3333, 0.2001], ["H", 0.3333, 1.0, 0.2186], ["H", 0.1667, 0.1667, 0.2186], ["H", 0.3333, 0.5, 0.2186], ["H", 0.5, 0.8333, 0.2186], ["H", 0.6667, 0.6667, 0.2186], ["H", 0.6667, 0.1667, 0.2186], ["H", 0.8333, 0.5, 0.2186], ["H", 0.0, 0.8333, 0.2186], ["H", 1.0, 0.3333, 0.2186], ["O", 0.3815, 0.7455, 0.9194], ["O", 0.5435, 0.1208, 0.5913], ["O", 0.965, 0.3828, 0.7156], ["O", 0.0299, 0.8721, 0.7469], ["Ca", 0.508, 0.7852, 0.8139], ["O", 0.9541, 0.1442, 0.7417], ["Ca", 0.3579, 0.0308, 0.5636], ["O", 0.8152, 0.9293, 0.8859], ["O", 0.1444, 0.0525, 0.8796], ["Sc", 0.0202, 0.1864, 0.7062], ["Ca", 0.209, 0.9778, 0.7168], ["Sc", 0.8132, 0.4338, 0.7109], ["O", 0.196, 0.7412, 0.7204], ["O", 0.5274, 0.99, 0.5439], ["Ca", 0.0669, 0.696, 0.7553], ["Ca", 0.2103, 0.7164, 0.9441], ["Ca", 0.5559, 0.1666, 0.6699], ["Sc", 0.5498, 0.7156, 0.7087], ["Ca", 0.7553, 0.9819, 0.766], ["O", 0.8451, 0.1825, 0.5419], ["O", 0.8147, 0.6561, 0.9637], ["O", 0.3258, 0.062, 0.922], ["Ca", 0.2622, 0.5332, 0.7732], ["O", 0.8621, 0.6125, 0.6957], ["O", 0.0096, 0.0128, 0.928], ["Ca", 0.0249, 0.8861, 0.6179], ["O", 0.3214, 0.8028, 0.5909], ["Ca", 0.2308, 0.1726, 0.9416], ["O", 0.3716, 0.264, 0.8476], ["O", 0.0261, 0.6494, 0.9178], ["Sc", 0.532, 0.8386, 0.9468], ["O", 0.7106, 0.886, 0.9673], ["Ca", 0.693, 0.0513, 0.7154], ["Sc", 0.4397, 0.806, 0.5649], ["O", 0.1077, 0.3984, 0.6342], ["O", 0.6544, 0.0029, 0.9257], ["O", 0.9799, 0.261, 0.9061], ["Ca", 0.3525, 0.9678, 0.6195], ["O", 0.851, 0.6716, 0.5419], ["O", 0.3629, 0.6576, 0.9659], ["O", 0.9854, 0.9925, 0.5425], ["Ca", 0.6385, 0.8936, 0.6645], ["Ca", 0.9758, 0.199, 0.8098], ["O", 0.427, 0.1834, 0.6377], ["O", 0.5943, 0.5624, 0.7156], ["Ca", 0.9169, 0.4238, 0.8988], ["O", 0.8233, 0.1859, 0.5914], ["O", 0.4986, 0.6588, 0.6716], ["O", 0.123, 0.0991, 0.6394], ["O", 0.0301, 0.3763, 0.7793], ["Ca", 0.5754, 0.2504, 0.7459], ["Sc", 0.3845, 0.7899, 0.7377], ["Ca", 0.954, 0.6288, 0.6584], ["Sc", 0.272, 0.1487, 0.6654], ["O", 0.3267, 0.0248, 0.682], ["Sc", 0.9911, 0.1033, 0.8871], ["O", 0.1958, 0.0346, 0.5883], ["Ca", 0.0088, 0.3455, 0.5677], ["Ca", 0.3614, 0.4672, 0.5634], ["O", 0.3464, 0.642, 0.5435], ["O", 0.1658, 0.3232, 0.5417], ["O", 0.7954, 0.9566, 0.6323], ["O", 0.3373, 0.1875, 0.7405], ["Ca", 0.1506, 0.6071, 0.6126], ["Ca", 0.0336, 0.73, 0.5676], ["Ca", 0.6912, 0.4966, 0.5656], ["Ca", 0.3757, 0.3672, 0.8145], ["Ca", 0.9943, 0.1834, 0.6175], ["O", 0.1668, 0.2805, 0.5873], ["O", 0.7141, 0.3682, 0.9157], ["Ca", 0.3149, 0.8229, 0.6728], ["O", 0.1424, 0.7831, 0.6349], ["O", 0.3364, 0.3176, 0.9772], ["O", 0.6435, 0.2445, 0.7084], ["O", 0.5487, 0.4463, 0.6004], ["O", 0.7689, 0.9756, 0.8052], ["Ca", 0.3769, 0.3738, 0.7144], ["O", 0.5474, 0.5308, 0.5423], ["O", 0.1664, 0.1828, 0.8003], ["O", 0.4057, 0.3485, 0.6743], ["O", 0.0447, 0.5215, 0.9665], ["O", 0.6455, 0.3249, 0.9647], ["Ca", 0.1295, 0.1003, 0.7618], ["Ca", 0.648, 0.9927, 0.6099], ["Ca", 0.3705, 0.2193, 0.8877], ["O", 0.373, 0.3531, 0.9188], ["O", 0.4902, 0.8769, 0.7009], ["O", 0.0026, 0.5311, 0.5822], ["Ca", 0.5866, 0.4569, 0.9347], ["O", 0.8262, 0.4586, 0.7467], ["Ca", 0.5797, 0.8316, 0.8929], ["O", 0.6, 0.8095, 0.5824], ["Sc", 0.1469, 0.1412, 0.5605], ["O", 0.5099, 0.964, 0.6454], ["O", 0.5906, 0.8374, 0.7418], ["Ca", 0.6432, 0.5572, 0.6741], ["O", 0.9868, 0.1384, 0.849], ["O", 0.1816, 0.3703, 0.6969], ["O", 0.1451, 0.5817, 0.674], ["O", 0.6728, 0.3138, 0.5444], ["Sc", 0.6892, 0.1648, 0.5632], ["O", 0.7062, 0.1511, 0.755], ["O", 0.7716, 0.3795, 0.655], ["Ca", 0.7825, 0.9281, 0.8456], ["Ca", 0.6901, 0.7035, 0.6149], ["Ca", 0.3185, 0.2463, 0.6104], ["O", 0.5859, 0.6699, 0.9276], ["Ca", 0.6366, 0.3146, 0.6182], ["O", 0.2095, 0.8413, 0.5421], ["Ca", 0.8053, 0.8087, 0.9385], ["O", 0.1043, 0.0738, 0.694], ["O", 0.5582, 0.8176, 0.8513], ["O", 0.75, 0.8471, 0.6979], ["Ca", 0.115, 0.8995, 0.9081], ["Ca", 0.1631, 0.0954, 0.8401], ["O", 0.2834, 0.7446, 0.7691], ["O", 0.3374, 0.5922, 0.7291], ["Sc", 0.1611, 0.5411, 0.7078], ["O", 0.9993, 0.1612, 0.978], ["Ca", 0.9199, 0.9471, 0.6661], ["Ca", 0.5518, 0.1355, 0.9352], ["Ca", 0.8275, 0.7407, 0.7231], ["Ca", 0.3537, 0.538, 0.9296], ["O", 0.4616, 0.9583, 0.9651], ["Ca", 0.2908, 0.4704, 0.6613], ["O", 0.4088, 0.5671, 0.8017], ["O", 0.826, 0.7227, 0.6474], ["Ca", 0.8805, 0.1191, 0.9384], ["O", 0.8618, 0.7542, 0.5898], ["O", 0.3215, 0.1817, 0.5428], ["Ca", 0.7862, 0.8237, 0.5593], ["Sc", 0.9025, 0.311, 0.752], ["Ca", 0.8638, 0.5031, 0.9475], ["Ca", 0.9523, 0.3447, 0.6641], ["O", 0.8625, 0.1301, 0.683]]}, "structure_after_r2scan": {"lattice_angstrom": [[9.567, 5.524, 0.0], [-9.567, 5.524, 0.0], [0.0, 0.0, 55.115]], "sites_fractional": [["Ga", 0.0004, 0.5001, 0.503], ["Ga", 0.1728, 0.8374, 0.511], ["Ga", 0.9998, 0.9979, 0.51], ["Ga", 0.1682, 0.3315, 0.5097], ["Ga", 0.3312, 0.6578, 0.5111], ["Ga", 0.332, 0.171, 0.5105], ["Ga", 0.5061, 0.5031, 0.5107], ["Ga", 0.6654, 0.8329, 0.5014], ["Ga", 0.5019, 0.0006, 0.5108], ["Ga", 0.6647, 0.329, 0.5115], ["Ga", 0.8391, 0.6695, 0.51], ["Ga", 0.8332, 0.1688, 0.51], ["N", 0.1701, 0.6671, 0.4979], ["N", 0.3385, 0.005, 0.4984], ["N", 0.1637, 0.1641, 0.4972], ["N", 0.3366, 0.4981, 0.4977], ["N", 0.4952, 0.8303, 0.498], ["N", 0.5025, 0.335, 0.4984], ["N", 0.6717, 0.6685, 0.4967], ["N", 0.8339, 0.002, 0.4973], ["N", 0.6656, 0.1652, 0.4977], ["N", 0.831, 0.4977, 0.4979], ["N", 0.0052, 0.8347, 0.4977], ["N", 0.0014, 0.3332, 0.4971], ["Ga", 0.169, 0.669, 0.462], ["Ga", 0.3342, 0.0017, 0.463], ["Ga", 0.1669, 0.1663, 0.4624], ["Ga", 0.334, 0.4995, 0.4627], ["Ga", 0.4966, 0.8334, 0.4618], ["Ga", 0.4999, 0.3329, 0.463], ["Ga", 0.6669, 0.6642, 0.4614], ["Ga", 0.8363, 0.0028, 0.4615], ["Ga", 0.6659, 0.1667, 0.4627], ["Ga", 0.8306, 0.4991, 0.4619], ["Ga", 0.0013, 0.834, 0.4627], ["Ga", 0.0007, 0.3318, 0.4616], ["N", 0.0, 0.5, 0.4503], ["N", 0.1667, 0.8333, 0.4503], ["N", 0.0, 0.0, 0.4503], ["N", 0.1667, 0.3333, 0.4503], ["N", 0.3333, 0.6667, 0.4503], ["N", 0.3333, 0.1667, 0.4503], ["N", 0.5, 0.5, 0.4503], ["N", 0.6667, 0.8333, 0.4503], ["N", 0.5, 0.0, 0.4503], ["N", 0.6667, 0.3333, 0.4503], ["N", 0.8333, 0.6667, 0.4503], ["N", 0.8333, 0.1667, 0.4503], ["Ga", 0.0, 0.5, 0.4148], ["Ga", 0.1667, 0.8333, 0.4148], ["Ga", 0.0, 0.0, 0.4148], ["Ga", 0.1667, 0.3333, 0.4148], ["Ga", 0.3333, 0.6667, 0.4148], ["Ga", 0.3333, 0.1667, 0.4148], ["Ga", 0.5, 0.5, 0.4148], ["Ga", 0.6667, 0.8333, 0.4148], ["Ga", 0.5, 0.0, 0.4148], ["Ga", 0.6667, 0.3333, 0.4148], ["Ga", 0.8333, 0.6667, 0.4148], ["Ga", 0.8333, 0.1667, 0.4148], ["N", 0.1667, 0.6667, 0.4032], ["N", 0.3333, 1.0, 0.4032], ["N", 0.1667, 0.1667, 0.4032], ["N", 0.3333, 0.5, 0.4032], ["N", 0.5, 0.8333, 0.4032], ["N", 0.5, 0.3333, 0.4032], ["N", 0.6667, 0.6667, 0.4032], ["N", 0.8333, 1.0, 0.4032], ["N", 0.6667, 0.1667, 0.4032], ["N", 0.8333, 0.5, 0.4032], ["N", 0.0, 0.8333, 0.4032], ["N", 1.0, 0.3333, 0.4032], ["Ga", 0.1667, 0.6667, 0.3677], ["Ga", 0.3333, 1.0, 0.3677], ["Ga", 0.1667, 0.1667, 0.3677], ["Ga", 0.3333, 0.5, 0.3677], ["Ga", 0.5, 0.8333, 0.3677], ["Ga", 0.5, 0.3333, 0.3677], ["Ga", 0.6667, 0.6667, 0.3677], ["Ga", 0.8333, 1.0, 0.3677], ["Ga", 0.6667, 0.1667, 0.3677], ["Ga", 0.8333, 0.5, 0.3677], ["Ga", 0.0, 0.8333, 0.3677], ["Ga", 1.0, 0.3333, 0.3677], ["N", 0.0, 0.5, 0.3561], ["N", 0.1667, 0.8333, 0.3561], ["N", 0.0, 0.0, 0.3561], ["N", 0.1667, 0.3333, 0.3561], ["N", 0.3333, 0.6667, 0.3561], ["N", 0.3333, 0.1667, 0.3561], ["N", 0.5, 0.5, 0.3561], ["N", 0.6667, 0.8333, 0.3561], ["N", 0.5, 0.0, 0.3561], ["N", 0.6667, 0.3333, 0.3561], ["N", 0.8333, 0.6667, 0.3561], ["N", 0.8333, 0.1667, 0.3561], ["Ga", 0.0, 0.5, 0.3206], ["Ga", 0.1667, 0.8333, 0.3206], ["Ga", 0.0, 0.0, 0.3206], ["Ga", 0.1667, 0.3333, 0.3206], ["Ga", 0.3333, 0.6667, 0.3206], ["Ga", 0.3333, 0.1667, 0.3206], ["Ga", 0.5, 0.5, 0.3206], ["Ga", 0.6667, 0.8333, 0.3206], ["Ga", 0.5, 0.0, 0.3206], ["Ga", 0.6667, 0.3333, 0.3206], ["Ga", 0.8333, 0.6667, 0.3206], ["Ga", 0.8333, 0.1667, 0.3206], ["N", 0.1667, 0.6667, 0.309], ["N", 0.3333, 1.0, 0.309], ["N", 0.1667, 0.1667, 0.309], ["N", 0.3333, 0.5, 0.309], ["N", 0.5, 0.8333, 0.309], ["N", 0.5, 0.3333, 0.309], ["N", 0.6667, 0.6667, 0.309], ["N", 0.8333, 1.0, 0.309], ["N", 0.6667, 0.1667, 0.309], ["N", 0.8333, 0.5, 0.309], ["N", 0.0, 0.8333, 0.309], ["N", 1.0, 0.3333, 0.309], ["H", 0.3333, 1.0, 0.2905], ["H", 0.1667, 0.1667, 0.2905], ["H", 0.3333, 0.5, 0.2905], ["H", 0.5, 0.8333, 0.2905], ["H", 0.6667, 0.6667, 0.2905], ["H", 0.6667, 0.1667, 0.2905], ["H", 0.8333, 0.5, 0.2905], ["H", 0.0, 0.8333, 0.2905], ["H", 1.0, 0.3333, 0.2905], ["Ga", 0.0047, 0.5042, 0.9981], ["Ga", 0.1659, 0.8389, 0.0055], ["Ga", 0.0022, 0.02, 0.9997], ["Ga", 0.1596, 0.3134, 0.9975], ["Ga", 0.3325, 0.6636, 0.9976], ["Ga", 0.342, 0.1877, 0.0009], ["Ga", 0.4799, 0.4794, 0.0002], ["Ga", 0.666, 0.8349, 0.9984], ["Ga", 0.4935, 0.9919, 0.9972], ["Ga", 0.6655, 0.3316, 0.9984], ["Ga", 0.8238, 0.6613, 0.9975], ["Ga", 0.8346, 0.165, 0.0051], ["N", 0.1698, 0.6726, 0.0115], ["N", 0.3348, 0.0096, 0.0103], ["N", 0.171, 0.1644, 0.0141], ["N", 0.3205, 0.4923, 0.0107], ["N", 0.4976, 0.8303, 0.0111], ["N", 0.5101, 0.3365, 0.014], ["N", 0.6547, 0.6596, 0.0096], ["N", 0.8313, 0.9971, 0.013], ["N", 0.6632, 0.1609, 0.0104], ["N", 0.8351, 0.5005, 0.0106], ["N", 0.9948, 0.8389, 0.009], ["N", 0.0021, 0.3352, 0.0111], ["Ga", 0.1676, 0.6655, 0.0471], ["Ga", 0.3359, 0.0037, 0.0469], ["Ga", 0.1674, 0.167, 0.0481], ["Ga", 0.3314, 0.499, 0.0463], ["Ga", 0.4997, 0.8326, 0.0461], ["Ga", 0.5019, 0.3345, 0.0481], ["Ga", 0.6642, 0.6653, 0.0458], ["Ga", 0.8325, 0.9981, 0.048], ["Ga", 0.6645, 0.1661, 0.0467], ["Ga", 0.8332, 0.4997, 0.0459], ["Ga", 0.9969, 0.8339, 0.0466], ["Ga", 0.0025, 0.3356, 0.0469], ["N", 0.0, 0.5, 0.0587], ["N", 0.1667, 0.8333, 0.0587], ["N", 0.0, 0.0, 0.0587], ["N", 0.1667, 0.3333, 0.0587], ["N", 0.3333, 0.6667, 0.0587], ["N", 0.3333, 0.1667, 0.0587], ["N", 0.5, 0.5, 0.0587], ["N", 0.6667, 0.8333, 0.0587], ["N", 0.5, 0.0, 0.0587], ["N", 0.6667, 0.3333, 0.0587], ["N", 0.8333, 0.6667, 0.0587], ["N", 0.8333, 0.1667, 0.0587], ["Ga", 0.0, 0.5, 0.0942], ["Ga", 0.1667, 0.8333, 0.0942], ["Ga", 0.0, 0.0, 0.0942], ["Ga", 0.1667, 0.3333, 0.0942], ["Ga", 0.3333, 0.6667, 0.0942], ["Ga", 0.3333, 0.1667, 0.0942], ["Ga", 0.5, 0.5, 0.0942], ["Ga", 0.6667, 0.8333, 0.0942], ["Ga", 0.5, 0.0, 0.0942], ["Ga", 0.6667, 0.3333, 0.0942], ["Ga", 0.8333, 0.6667, 0.0942], ["Ga", 0.8333, 0.1667, 0.0942], ["N", 0.1667, 0.6667, 0.1059], ["N", 0.3333, 1.0, 0.1059], ["N", 0.1667, 0.1667, 0.1059], ["N", 0.3333, 0.5, 0.1059], ["N", 0.5, 0.8333, 0.1059], ["N", 0.5, 0.3333, 0.1059], ["N", 0.6667, 0.6667, 0.1059], ["N", 0.8333, 1.0, 0.1059], ["N", 0.6667, 0.1667, 0.1059], ["N", 0.8333, 0.5, 0.1059], ["N", 0.0, 0.8333, 0.1059], ["N", 1.0, 0.3333, 0.1059], ["Ga", 0.1667, 0.6667, 0.1414], ["Ga", 0.3333, 1.0, 0.1414], ["Ga", 0.1667, 0.1667, 0.1414], ["Ga", 0.3333, 0.5, 0.1414], ["Ga", 0.5, 0.8333, 0.1414], ["Ga", 0.5, 0.3333, 0.1414], ["Ga", 0.6667, 0.6667, 0.1414], ["Ga", 0.8333, 1.0, 0.1414], ["Ga", 0.6667, 0.1667, 0.1414], ["Ga", 0.8333, 0.5, 0.1414], ["Ga", 0.0, 0.8333, 0.1414], ["Ga", 1.0, 0.3333, 0.1414], ["N", 0.0, 0.5, 0.153], ["N", 0.1667, 0.8333, 0.153], ["N", 0.0, 0.0, 0.153], ["N", 0.1667, 0.3333, 0.153], ["N", 0.3333, 0.6667, 0.153], ["N", 0.3333, 0.1667, 0.153], ["N", 0.5, 0.5, 0.153], ["N", 0.6667, 0.8333, 0.153], ["N", 0.5, 0.0, 0.153], ["N", 0.6667, 0.3333, 0.153], ["N", 0.8333, 0.6667, 0.153], ["N", 0.8333, 0.1667, 0.153], ["Ga", 0.0, 0.5, 0.1885], ["Ga", 0.1667, 0.8333, 0.1885], ["Ga", 0.0, 0.0, 0.1885], ["Ga", 0.1667, 0.3333, 0.1885], ["Ga", 0.3333, 0.6667, 0.1885], ["Ga", 0.3333, 0.1667, 0.1885], ["Ga", 0.5, 0.5, 0.1885], ["Ga", 0.6667, 0.8333, 0.1885], ["Ga", 0.5, 0.0, 0.1885], ["Ga", 0.6667, 0.3333, 0.1885], ["Ga", 0.8333, 0.6667, 0.1885], ["Ga", 0.8333, 0.1667, 0.1885], ["N", 0.1667, 0.6667, 0.2001], ["N", 0.3333, 1.0, 0.2001], ["N", 0.1667, 0.1667, 0.2001], ["N", 0.3333, 0.5, 0.2001], ["N", 0.5, 0.8333, 0.2001], ["N", 0.5, 0.3333, 0.2001], ["N", 0.6667, 0.6667, 0.2001], ["N", 0.8333, 1.0, 0.2001], ["N", 0.6667, 0.1667, 0.2001], ["N", 0.8333, 0.5, 0.2001], ["N", 0.0, 0.8333, 0.2001], ["N", 1.0, 0.3333, 0.2001], ["H", 0.3333, 1.0, 0.2186], ["H", 0.1667, 0.1667, 0.2186], ["H", 0.3333, 0.5, 0.2186], ["H", 0.5, 0.8333, 0.2186], ["H", 0.6667, 0.6667, 0.2186], ["H", 0.6667, 0.1667, 0.2186], ["H", 0.8333, 0.5, 0.2186], ["H", 0.0, 0.8333, 0.2186], ["H", 1.0, 0.3333, 0.2186], ["O", 0.3667, 0.7437, 0.9175], ["O", 0.5306, 0.1294, 0.5922], ["O", 0.927, 0.3954, 0.7182], ["O", 0.0021, 0.8775, 0.7507], ["Ca", 0.3893, 0.7818, 0.8159], ["O", 0.9236, 0.1612, 0.7447], ["Ca", 0.3436, 0.0313, 0.5654], ["O", 0.771, 0.9415, 0.88], ["O", 0.1105, 0.0538, 0.8786], ["Sc", 0.986, 0.1914, 0.7093], ["Ca", 0.1752, 0.9854, 0.7198], ["Sc", 0.773, 0.4416, 0.7129], ["O", 0.1683, 0.7489, 0.7258], ["O", 0.5159, 0.991, 0.5448], ["Ca", 0.0462, 0.7063, 0.7605], ["Ca", 0.1884, 0.7152, 0.9413], ["Ca", 0.5226, 0.1729, 0.6719], ["Sc", 0.52, 0.7233, 0.7121], ["Ca", 0.7323, 0.0039, 0.7688], ["O", 0.8336, 0.1845, 0.5422], ["O", 0.8086, 0.6537, 0.9649], ["O", 0.2869, 0.043, 0.9231], ["Ca", 0.2365, 0.5341, 0.7746], ["O", 0.8299, 0.6215, 0.6973], ["O", 0.9684, 0.9941, 0.9256], ["Ca", 0.9939, 0.8842, 0.6193], ["O", 0.3069, 0.8088, 0.5924], ["Ca", 0.1894, 0.1585, 0.9419], ["O", 0.3467, 0.2791, 0.8498], ["O", 0.9972, 0.6387, 0.9164], ["Sc", 0.5133, 0.8249, 0.9457], ["O", 0.7021, 0.8915, 0.9667], ["Ca", 0.657, 0.0685, 0.7187], ["Sc", 0.4202, 0.8054, 0.5657], ["O", 0.0758, 0.4011, 0.6369], ["O", 0.6279, 0.9964, 0.925], ["O", 0.9439, 0.2524, 0.9081], ["Ca", 0.3229, 0.9681, 0.6215], ["O", 0.842, 0.6737, 0.5424], ["O", 0.3375, 0.6554, 0.9649], ["O", 0.9755, 0.9919, 0.543], ["Ca", 0.6111, 0.9044, 0.6675], ["Ca", 0.9885, 0.2612, 0.8113], ["O", 0.3969, 0.1864, 0.6395], ["O", 0.5587, 0.5639, 0.7189], ["Ca", 0.8781, 0.4069, 0.8987], ["O", 0.8063, 0.1802, 0.5915], ["O", 0.4589, 0.6689, 0.6752], ["O", 0.092, 0.097, 0.6408], ["O", 0.0045, 0.4226, 0.7796], ["Ca", 0.5365, 0.2622, 0.7483], ["Sc", 0.3601, 0.7994, 0.7414], ["Ca", 0.9216, 0.6306, 0.6601], ["Sc", 0.2378, 0.1525, 0.6676], ["O", 0.2905, 0.0262, 0.6841], ["Sc", 0.9534, 0.1029, 0.8863], ["O", 0.1781, 0.0359, 0.5895], ["Ca", 0.9968, 0.3457, 0.5683], ["Ca", 0.3566, 0.4705, 0.5651], ["O", 0.3367, 0.6419, 0.544], ["O", 0.1597, 0.3253, 0.5423], ["O", 0.7684, 0.9686, 0.6351], ["O", 0.2983, 0.1935, 0.7428], ["Ca", 0.1255, 0.6074, 0.6141], ["Ca", 0.0225, 0.7348, 0.5687], ["Ca", 0.6821, 0.4994, 0.5665], ["Ca", 0.3725, 0.3999, 0.818], ["Ca", 0.9667, 0.1873, 0.6194], ["O", 0.1433, 0.2791, 0.5884], ["O", 0.6775, 0.3551, 0.9166], ["Ca", 0.2901, 0.8283, 0.6758], ["O", 0.1101, 0.7806, 0.635], ["O", 0.3565, 0.3225, 0.9758], ["O", 0.6049, 0.2503, 0.7107], ["O", 0.5205, 0.451, 0.6001], ["O", 0.8307, 0.046, 0.8033], ["Ca", 0.3404, 0.3782, 0.7163], ["O", 0.5395, 0.5348, 0.5427], ["O", 0.1711, 0.2355, 0.8012], ["O", 0.3675, 0.3539, 0.676], ["O", 0.028, 0.5235, 0.9659], ["O", 0.6368, 0.3155, 0.9661], ["Ca", 0.0936, 0.1086, 0.7661], ["Ca", 0.6216, 0.9939, 0.6112], ["Ca", 0.3382, 0.2158, 0.888], ["O", 0.3376, 0.3405, 0.9199], ["O", 0.4595, 0.8853, 0.705], ["O", 0.9893, 0.5326, 0.5822], ["Ca", 0.5416, 0.4303, 0.9393], ["O", 0.7795, 0.4649, 0.7486], ["Ca", 0.5466, 0.8718, 0.8885], ["O", 0.5804, 0.8074, 0.5831], ["Sc", 0.1344, 0.1431, 0.5615], ["O", 0.4799, 0.969, 0.6478], ["O", 0.5667, 0.8465, 0.7447], ["Ca", 0.6173, 0.5819, 0.6771], ["O", 0.9691, 0.1776, 0.8509], ["O", 0.1442, 0.3785, 0.7002], ["O", 0.1113, 0.5905, 0.6775], ["O", 0.665, 0.3187, 0.5447], ["Sc", 0.6765, 0.167, 0.564], ["O", 0.6701, 0.1647, 0.758], ["O", 0.7411, 0.3819, 0.6567], ["Ca", 0.7475, 0.984, 0.8411], ["Ca", 0.659, 0.6978, 0.6146], ["Ca", 0.2856, 0.2459, 0.6128], ["O", 0.5549, 0.6491, 0.9346], ["Ca", 0.6033, 0.3176, 0.6203], ["O", 0.201, 0.8396, 0.543], ["Ca", 0.78, 0.7888, 0.9392], ["O", 0.0726, 0.0827, 0.696], ["O", 0.5185, 0.8859, 0.8471], ["O", 0.7178, 0.8341, 0.6985], ["Ca", 0.0805, 0.8928, 0.9056], ["Ca", 0.1351, 0.1231, 0.8402], ["O", 0.2714, 0.7606, 0.775], ["O", 0.3084, 0.6014, 0.7325], ["Sc", 0.1271, 0.5508, 0.7114], ["O", 0.0335, 0.1595, 0.9746], ["Ca", 0.8899, 0.9502, 0.6683], ["Ca", 0.5257, 0.1255, 0.9357], ["Ca", 0.7956, 0.7409, 0.7268], ["Ca", 0.3278, 0.531, 0.9282], ["O", 0.451, 0.9536, 0.9655], ["Ca", 0.2562, 0.4788, 0.6648], ["O", 0.3525, 0.5781, 0.8081], ["O", 0.795, 0.7259, 0.6479], ["Ca", 0.8518, 0.1041, 0.9393], ["O", 0.837, 0.7487, 0.5905], ["O", 0.3084, 0.1779, 0.5433], ["Ca", 0.7702, 0.8233, 0.5597], ["Sc", 0.8654, 0.3289, 0.7543], ["Ca", 0.8416, 0.4948, 0.9469], ["Ca", 0.9205, 0.3487, 0.6674], ["O", 0.8243, 0.1321, 0.6867]]}, "definitions": "The barrier for holes is the channel's valence edge less the insulator's, and that for electrons is the insulator's conduction edge less the channel's. By our own rule, the glass's valence edge passes over one filled level for every 20 anions, which in oxides usually puts it 0.2 to 0.7 eV under the highest, and with nitrogen can put it further. Its conduction edge passes over up to as many empty levels that are spread over fewer than ten atoms.", "run_times": ["r²SCAN and HSE06 on the channel's crystal (4 atoms): 11 s on 16 vCPUs (Intel Xeon).", "melt, quench and vibrations of the glass with PET-MAD, 6 runs (105 atoms): 1,685 to 2,593 s each on 4 vCPUs (AMD EPYC).", "r²SCAN relaxation of the glass in the DFT code, 6 runs (105 atoms): 153 to 380 s each on 16 vCPUs (AMD EPYC, Intel Xeon).", "levels of the glass in the DFT code, once with HSE06 and twice with dielectric-dependent PBE0, 6 runs (105 atoms): 327 to 569 s each on 16 vCPUs (AMD EPYC, Intel Xeon).", "melt and quench of the insulator on the channel with PET-MAD, 10 runs (303 atoms): 678 to 3,423 s each on 16 vCPUs (AMD EPYC, Intel Xeon).", "r²SCAN relaxation of the stack in the DFT code, 10 runs (393 atoms): 610 to 967 s each on 16 vCPUs (AMD EPYC, Intel Xeon)."]}